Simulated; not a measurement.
{"formula": "Pt3Bi2Sb", "space_group": "Cmcm", "property": "optical response and colour of a metal", "method": {"name": "r²SCAN", "program": "dft", "known_error": "In our tests on 21 metals, its reflectance near 633 nm missed the measured one by 4 percentage points in the median, but by 19 to 28 in copper, TiN and AuAl₂, and in an earlier test by 38 in VN."}, "notes": ["The spectrum is that of independent particles, without local fields or spin–orbit coupling. The free electrons' damping isn't calculated, but taken as 0.1 eV. The transitions between bands are smeared by 0.1 eV, and their lifetimes, which would smooth peaks and dips, are left out.", "A reflectance is a flat surface's at normal incidence, and the colour is that of its mirror reflection in daylight. They and ε are means over polarisations. The film is free-standing and has that mean ε, and the sunlight is AM1.5G. The sphere is far smaller than the wavelength, and a value for a range is a mean over photon energy.", "The lowest plasmon is taken as the first energy at which ε₁ rises through zero with an ε₂ under 2, or under 5 if that zero is sharp. The strongest peak of energy loss can lie far higher. Over 8 eV ε₁ often grazes zero, so the plasmon can be many eV wide, and another zero could have counted. Its energy hasn't been tested against measurement."], "values": {"unscreened_plasma_energy_of_free_electrons_eV": 5.74, "least_unscreened_plasma_energy_over_polarisations_eV": 5.61, "polarisation_of_plasmon_and_onset": "none, as they are those of the mean ε", "lowest_plasmon_eV": 13.58, "interband_onset_eV": null, "reflectance_percent": {"450 nm": 58, "550 nm": 68, "633 nm": 73, "650 nm": 74}, "permittivity_at_633_nm": {"ε1": -17, "ε2": 18}, "interband_ε2": {"0.5 eV": 105, "0.75 eV": 61, "1 eV": 43, "1.25 eV": 38, "1.5 eV": 36, "2 eV": 17, "3 eV": 10, "5 eV": 7.7}, "plasmonic_quality_−ε1/ε2_at_633_nm": 0.95, "colour_CIELAB": {"L*": 86, "a*": 1, "b*": 8, "C*": 8}, "sunlight_absorbed_by_an_opaque_piece_percent": 28, "daylight_through_a_10_nm_film_percent": 25, "width_of_hyperbolic_range_eV": 0.0, "absorption_of_a_small_sphere_in_water_um2_per_um3": {"400 to 700 nm": 18, "700 to 1350 nm": 3.0}, "mean_interband_ε2_from_800_to_2500_nm": 52}, "structure": {"cell": {"a": 12.968, "b": 7.449, "c": 5.534}, "sites": [["Pt", "4a", 0, 0, 0], ["Pt", "8e", 0.3477, 0, 0], ["Bi", "8g", 0.1711, 0.163, 0.25], ["Sb", "4c", 0, 0.6755, 0.25]], "relaxed_in": "r²SCAN", "starting_structure": "a calculated one from the Alexandria database"}, "ground_state": {"method": "r²SCAN", "program": "dft", "energy_above_hull_meV_per_atom": 0, "magnetic_order": "none"}, "notes_on_the_results": {"notes": ["The free electrons' plasma energy is 5.74 eV (5.7 along a, 6.0 along b and 5.6 along c). With the transitions between bands, the lowest plasmon lies at 13.58 eV, where the mean ε₁ rises through zero and ε₂, with the free electrons' part, is 1.6.", "The mean ε₂ of the transitions between bands is already over 1 at 0.3 eV, the lowest energy that is looked at, so no onset is given. A clear window, in which it stays under 1 just above the plasmon, is looked for only where the plasmon lies under 5 eV.", "At 633 nm, depending on the polarisation, it reflects 75% along a, 75% along b and 71% along c, a contrast of 4 points.", "The absorption of a small sphere of it in water has no strong, clear peak between 0.5 and 5 eV, but rises to 67 μm² per μm³ by 5 eV. The sphere's plasmon needs ε₁ near −3.5 and a small ε₂.", "From 3.50 eV to 4.99 eV, ε₁ is negative for one polarisation and positive for another. But to count as hyperbolic it has to be larger in size than ε₂ in both, and no such range is 0.05 eV wide. Within that stretch it comes nearest at 3.76 eV, where ε is −4.2 + 9.7i along a, −4.2 + 9.6i along b and 0.70 + 8.9i along c."]}, "run_times": {"this_property": ["r²SCAN single point with independent-particle optics (12 atoms, 252 k-points, 126-point k-mesh for the optics, 207 bands, k·p interpolation between the k-points): 3.1 min on 4 vCPUs (AMD EPYC)."]}}